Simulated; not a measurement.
{"formula": "CsLiTiCl6", "space_group": "P312", "property": "electric field gradients and quadrupole couplings", "method": {"name": "r²SCAN+rVV10", "program": "dft", "known_error": "In our tests on 74 crystals, 83 quadrupole couplings of various elements lay typically 10% from the measured ones, and within 25% four times in five, though small ones can be far off."}, "notes": ["The gradients are for atoms at rest. Vzz is the tensor's principal value of largest size. A coupling is the size of eQVzz/h, for the isotope's tabulated quadrupole moment Q (Stone, IAEA, INDC(NDS)-0833, 2021).", "The remaining notes are on the crystal's structure and ground state.", "The gap of a halide in r²SCAN+rVV10 is typically 25 to 35% too narrow, by our tests."], "structure": {"cell": {"a": 6.338, "c": 7.719}, "sites": [["Cs", "1a", 0, 0, 0], ["Li", "1d", "1/3", "2/3", 0.5], ["Ti", "1f", "2/3", "1/3", 0.5], ["Cl", "6l", 0.3773, 0.0202, 0.6766]], "relaxed_in": "r²SCAN+rVV10", "starting_structure": "a calculated one from the Alexandria database"}, "values": {"sites": {"Cs": {"Vzz_1e21_V_per_m2": -7.98, "asymmetry": 0.0, "isotope": "133Cs", "quadrupole_coupling_size_MHz": 0.662, "highest_NQR_line_MHz": 0.142}, "Li": {"Vzz_1e21_V_per_m2": 0.0}, "Ti": {"Vzz_1e21_V_per_m2": -0.25, "asymmetry": 0.0, "isotope": "49Ti", "quadrupole_coupling_size_MHz": 1.48, "highest_NQR_line_MHz": 0.318}, "Cl": {"Vzz_1e21_V_per_m2": 8.56, "asymmetry": 0.06, "Vzz_axis": "towards a neighbouring Ti", "isotope": "35Cl", "quadrupole_coupling_size_MHz": 16.9, "highest_NQR_line_MHz": 8.46}}}, "ground_state": {"method": "r²SCAN+rVV10", "program": "dft", "energy_above_hull_meV_per_atom": 56, "magnetic_order": "none"}, "notes_on_the_results": {"notes": ["Among the atoms of Cl, Vzz lies along 6 different directions.", "By Löwdin's projections, Cl's p orbital along the axis of Vzz holds 1.71 electrons, and the two across it 1.87 each on average. These counts move charge from anions to cations, so they compare only between sites with like neighbours, and to about 0.03 electron. In our tests an imbalance of under 0.2 electron followed the gradient poorly.", "At Li, Vzz is under 0.005 in size, and is counted as zero."]}, "run_times": {"this_property": ["r²SCAN+rVV10 single point with electric field gradients (9 atoms, 180 k-points): 19 s on 4 vCPUs (Intel Xeon).", "r²SCAN+rVV10 single point (9 atoms, 180 k-points): 28 s on 4 vCPUs (Intel Xeon).", "Together these used 3.1 vCPU-minutes."]}}